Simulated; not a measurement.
{"formula": "CaMnTe2", "space_group": "P-3m1", "property": "electronic permittivity and Born charges", "method": {"name": "HSE06 perturbation theory, with the ions held, on the structure from r²SCAN+rVV10, in its magnetic order and averaged over that order's domains", "program": "dft", "known_error": "In our tests of HSE06 on 15 magnetic insulators, beside four in which it gave no value or didn't finish, the electronic permittivity was typically 6% from the measured one, and no crystal's mean error was much over 10%, except in two compounds of Eu, whose values were 20 and 51% too high."}, "notes": ["The indices and the reflectance, at normal incidence, hold well below the gap and above the vibrations, and the polarisability is by Clausius and Mossotti's relation. A single permittivity is a mean over directions, and the single index and the reflectance follow from the mean electronic permittivity. The principal indices are listed lowest first, and the birefringence is their spread.", "Tensors have x along a and y in the plane of a and b, and a Born tensor is that of the atom at its site's listed position, with a row for each direction of the field.", "The structure's stability wasn't tested in HSE06.", "The values leave out spin–orbit coupling.", "The remaining notes are on the crystal's structure and ground state.", "Without a U, the gap in r²SCAN+rVV10 of a compound with moments on an open d shell can be several times too narrow.", "r²SCAN+rVV10 can choose the wrong magnetic order, or give one to a crystal that really has none."], "caution": "Some of these results are doubtful; see the notes after them.", "structure": {"cell": {"a": 4.265, "c": 7.151}, "sites": [["Ca", "1a", 0, 0, 0], ["Mn", "1b", 0, 0, 0.5], ["Te", "2d", "1/3", "2/3", 0.2749]], "relaxed_in": "r²SCAN+rVV10", "starting_structure": "a calculated one from the Alexandria database"}, "values": {"electronic_permittivity": 7.7, "refractive_index": 2.77, "principal_refractive_indices": [2.762, 2.781, 2.781], "birefringence": 0.02, "reflectance_below_the_gap": 0.221, "electronic_polarisability_Å3_per_formula_unit": 18.6, "electronic_permittivity_tensor": [[7.74, 0, 0], [0, 7.74, 0], [0, 0, 7.63]], "born_charges_e": [{"site": "Ca", "mean": 2.39, "tensor": [[2.13, 0, 0], [0, 2.13, 0], [0, 0, 2.91]]}, {"site": "Mn", "mean": 2.62, "tensor": [[2.82, 0, 0], [0, 2.82, 0], [0, 0, 2.23]]}, {"site": "Te", "mean": -2.5, "tensor": [[-2.47, 0, 0], [0, -2.47, 0], [0, 0, -2.57]]}]}, "ground_state": {"method": "r²SCAN+rVV10", "program": "dft", "energy_above_hull_meV_per_atom": 60, "magnetic_order": "antiferromagnetic"}, "notes_on_the_results": {"notes": ["Those differ slightly, which adds to the error of any difference between the runs, and can by itself fail a check.", "The field's k-mesh was a little too coarse. So HSE06's response is corrected by half of the change that PBEsol+U shows from that mesh to a converged one, since HSE06's electronic permittivity changed by about that share in our tests. Uncorrected, the mean electronic permittivity is 7.57.", "Where the gap without exact exchange is narrow or closed, as it is here, HSE06's electronic permittivity can be far off."]}, "run_times": {"this_property": ["HSE06 single point (16 atoms, 24 k-points, spin-polarised): 87 s on 16 vCPUs (Intel Xeon).", "HSE06 DFPT permittivity and Born charges with their ground state (16 atoms, 24 k-points, spin-polarised): 50 min on 32 vCPUs (Intel Xeon).", "PBEsol+U single point (16 atoms, 24 k-points, spin-polarised): 12 s on 4 vCPUs (Intel Xeon).", "PBEsol+U single point (16 atoms, 96 k-points, spin-polarised): 13 s on 16 vCPUs (Intel Xeon).", "PBEsol+U single point with band energies, 3 runs (16 atoms, 96 k-points, spin-polarised): from 14 s (bands at 22 k-points) to 39 s (bands at 33 k-points) on 16 vCPUs, summing to 90 s.", "PBEsol+U DFPT permittivity and Born charges with their ground state (16 atoms, 24 k-points, spin-polarised): 3.8 min on 16 vCPUs (Intel Xeon).", "PBEsol+U DFPT permittivity and Born charges with their ground state (16 atoms, 50 k-points, further k-points of its own for the field's response, spin-polarised): 94 s on 16 vCPUs (AMD EPYC).", "Together these used 29 vCPU-hours."]}}